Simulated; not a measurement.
{"formula": "GdCo4B4", "space_group": "P4_2/nmc", "property": "relaxed structure and formation energy", "method": {"name": "r²SCAN", "program": "dft", "known_error": "On magnetic metals in our tests, it missed measured formation enthalpies by 0.08 eV per atom and volumes by 2% on average. Its competing phases and elements may have used one too. Put on one zero, their energies agreed within 0.13 meV per atom in nine of ten, but about one magnetic run in fifty ended in another state."}, "notes": ["A learned potential took the relaxation's first steps, and DFT finished it. No distortion of lower symmetry was looked for, except any that an order of spins or orbitals brings, so the crystal may be unstable against one.", "The hull is built from a list of measured and predicted phases of these elements, in the same method. Most of those were relaxed by a learned potential and then loosely by DFT, which in a few left the potential's cell as it was.", "In our tests the cohesive energies of 22 transition metals missed by 0.4 eV per atom on average, and a compound carries its elements' errors in proportion.", "The states at the Fermi level are averaged over about 0.1 eV.", "A real form can lie above another if it is made at high pressure or temperature. DFT can also misrank two forms, as r²SCAN puts rutile above anatase, and hcp Co above bcc.", "r²SCAN puts the magnetic metals Cr, Fe and Co too low in energy beside many of their compounds, so one that has been made can seem unstable, most of all where that element is among its competing phases. In our tests, the formation energies of CoSb, Co₂P, Zr₂Co, HfCo₂, FeGe, FeSi and Cr₃Si lay about 0.1 to 0.2 eV per atom above measured ones, but those of Pt's alloys with Cr or Fe (CrPt₃, FePt, FePt₃ and Fe₃Pt) lay about as far below.", "r²SCAN can give a metal moments that are too large, or that the real one lacks, and can choose the wrong order."], "structure": {"origin_choice": 2, "cell": {"a": 5.015, "c": 6.947}, "sites": [["Gd", "2a", 0.75, 0.25, 0.75], ["Co", "8g", 0.25, 0.5054, 0.6169], ["B", "8g", 0.25, 0.0748, 0.9093]], "relaxed_in": "r²SCAN", "before_relaxation": {"source": "a calculated one from the Materials Project", "space_group": "P4_2/nmc", "origin_choice": 2, "cell": {"a": 5.016, "c": 6.999}, "sites": [["Gd", "2a", 0.75, 0.25, 0.75], ["Co", "8g", 0.25, 0.5043, 0.6129], ["B", "8g", 0.25, 0.0755, 0.9081]]}}, "values": {"formation_energy_eV_per_atom": -0.395, "energy_above_hull_meV_per_atom": 22, "cohesive_energy_eV_per_atom": 5.69, "band_gap_eV": 0.0, "states_at_fermi_level_per_eV_per_atom": 0.29, "unenhanced_sommerfeld_coefficient_mJ_per_K2_per_mol_of_atoms": 0.68, "density_g_per_cm3": 8.29, "volume_Å3_per_atom": 9.7, "magnetic_order": "ferromagnetic", "kind_of_order_is_decided_in_this_method": true, "net_moment_μB_per_formula_unit": 9.6, "dimensions_of_bonding": 3, "is_polar": false, "nearest_neighbours_Å": {"B–B": 1.76, "Co–B": 2.05, "Gd–Co": 2.83}, "neighbours": {"Gd": "12 Co (4 at 2.83 and 8 at 2.96 Å) and 12 B (4 at 2.87 and 8 at 2.88 Å)", "Co": "5 B (2 at 2.05, 1 at 2.07 and 2 at 2.12 Å), 4 Co (1 at 2.45, 2 at 2.54 and 1 at 2.56 Å) and 3 Gd (1 at 2.83 and 2 at 2.96 Å)", "B": "1 B at 1.76 Å, 5 Co (2 at 2.05, 1 at 2.07 and 2 at 2.12 Å) and 3 Gd (1 at 2.87 and 2 at 2.88 Å)"}, "lowest_mixture_of_other_formulas": [{"formula": "GdCo2B2", "space_group": "I4/mmm", "share_of_atoms": 0.556, "formation_energy_eV_per_atom": -0.484, "structure_is_from": "the Materials Project"}, {"formula": "CoB", "space_group": "Pnma", "share_of_atoms": 0.444, "formation_energy_eV_per_atom": -0.287, "structure_is_from": "the Materials Project"}], "energy_above_that_mixture_meV_per_atom": 1}, "notes_on_the_results": {"notes": ["The formation energy is relative to ferromagnetic hcp Gd, ferromagnetic fcc Co (lower in r²SCAN than its usual form) and α-rhombohedral B.", "The crystal lies 22 meV per atom above another structure of this formula, one built by analogy with a form of SmCo₄B₄, in space group P4_2/n. That structure has a formation energy of −0.417 eV per atom and 10.1 Å³ per atom, and is listed with 18 atoms in its primitive cell. On its own mesh of k-points, that structure's gap is zero in r²SCAN.", "The relaxed crystal is itself among the listed phases, one from the Materials Project, and the Materials Project or the COD lists a sample in its space group.", "Its electrons could fill whole bands, but these overlap the next by at least 1.35 eV."]}, "run_times": {"relaxation_and_ground_state": ["r²SCAN single point, 2 runs (18 atoms, spin-polarised): 16 s (64 k-points) and 57 s (500 k-points) on 4 vCPUs (Intel Xeon).", "r²SCAN single point, 10 runs (spin-polarised): from 11 s (18 atoms, 256 k-points, light settings) to 38 s (36 atoms, 250 k-points) on 16 vCPUs, summing to 3.6 min.", "r²SCAN relaxation (18 atoms, 216 k-points, spin-polarised, 5 steps): 5 s on one H100 GPU.", "r²SCAN relaxation, 3 runs (spin-polarised): from 38 s (36 atoms, 108 k-points, 5 steps) to 70 s (18 atoms, 216 k-points, 5 steps) on 16 vCPUs (AMD EPYC), summing to 2.6 min.", "r²SCAN single point, 5 runs (spin-polarised, light settings): from 63 s to 4.3 min (both of those: 18 atoms, 256 k-points) on 16 vCPUs (AMD EPYC), summing to 12 min.", "r²SCAN single point with band energies (18 atoms, 500 k-points, bands at 144 k-points, spin-polarised): 24 s on 16 vCPUs (AMD EPYC).", "Together these used 5.1 vCPU-hours and 5 s of an H100."]}}